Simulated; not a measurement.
{"formula": "CdGaAlTe4", "space_group": "I-4", "property": "refractive index and optical absorption", "method": {"name": "r²SCAN+rVV10 by independent particles, moved to HSE06's gap, without excitons, local fields, phonons or spin–orbit coupling", "program": "dft", "known_error": "In our tests on 54 crystals with direct gaps over 1.2 eV, it missed the refractive index measured below the gap by 3% on average, while Abbe numbers were about a quarter too high, and absorption near the edge was often only half the measured."}, "notes": ["If p, d or f levels of Te form a band edge, spin–orbit coupling mixes them, which can shrink the spread between polarisations.", "The onsets share the error of HSE06's gap. In our tests on 150 semiconductors to which it gave 1 to 4 eV, HSE06 missed the measured gap by 0.3 eV on average, and was up to about 1 eV too narrow in ionic ones.", "The remaining notes are on the crystal's structure and ground state.", "The gap in r²SCAN+rVV10 is typically 20 to 30% too narrow, by our tests.", "With spin–orbit coupling a gap in r²SCAN+rVV10 is usually too narrow, so it needn't be nearer the real one than the gap without."], "caution": "Some of these results are doubtful; see the notes after them.", "structure": {"cell": {"a": 6.183, "c": 11.738}, "sites": [["Cd", "2a", 0, 0, 0], ["Ga", "2b", 0, 0, 0.5], ["Al", "2c", 0, 0.5, 0.25], ["Te", "8g", 0.2246, 0.2471, 0.6387]], "relaxed_in": "r²SCAN+rVV10", "starting_structure": "a calculated one, made by putting other elements into a structure from the Materials Project or the Crystallography Open Database and relaxing it with the learned potential PET-OMat"}, "values": {"refractive_index_at_long_wavelengths": 2.81, "electronic_permittivity": 7.91, "refractive_index_at_589_nm": 3.23, "birefringence_at_long_wavelengths": 0.011, "birefringence_at_589_nm": 0.007, "abbe_number": null, "onset_of_direct_absorption_at_1_per_μm_eV": 2.18, "onset_above_band_gap_eV": 0.19, "onset_of_direct_absorption_at_10_per_μm_eV": 2.8, "direct_absorption_at_589_nm_per_μm": 0, "efficiency_of_an_ideal_solar_cell_0.5_μm_thick_by_direct_absorption_percent": 16.7}, "ground_state": {"method": "r²SCAN+rVV10", "program": "dft", "energy_above_hull_meV_per_atom": 0, "magnetic_order": "none"}, "notes_on_the_results": {"notes": ["Every transition is moved up by 0.39 eV, which makes the least direct gap 2.12 eV, as in HSE06. The band gap in HSE06 is 1.99 eV, and without phonons nothing is absorbed between the two.", "The transition across r²SCAN+rVV10's least direct gap, at Γ, is allowed: its Kane energy 2|p|²/m is 5.76 eV, as a mean over polarisations (8.6 across c and 0.00 along c). That is summed over the 2 transitions within about 0.03 eV of the lowest.", "Some polarisation reaches 1 per μm at 2.15 eV, and at 2.34 eV all of them do, a spread of 0.19 eV. By axis, it is first reached at 2.15 eV across c and 2.34 eV along c.", "Up to 9 eV, the mean ε₂, smoothed by 0.1 eV, has a peak of 14 at 4.9 eV.", "The mean index rises by 0.4174 from 656 to 486 nm, for an Abbe number of 5.4, which doesn't count, since the crystal absorbs at or near those wavelengths.", "Sunlight (AM1.5G) offers 14.8 mA/cm² above the band gap of 1.99 eV, of which a film 500 nm thick on a mirror, with no reflection at its front, absorbs 10.8 by direct transitions. With only the radiative loss of a perfect absorber with that gap, a film's efficiency would be 16.7%.", "Spin–orbit coupling, which is left out, narrows the least direct gap by 0.30 eV, and may move the onsets by as much. The absorption at 589 nm could then be much stronger. A solar cell's efficiency could be far from this one."]}, "run_times": {"this_property": ["HSE06 single point with band energies (7 atoms, 4×4×4 k-mesh, bands at 2 k-points): 66 s on 16 vCPUs (Intel Xeon).", "r²SCAN+rVV10 single point with independent-particle optics (7 atoms, 75 k-points, 90 bands, k·p interpolation between the k-points): 66 s on 4 vCPUs (Intel Xeon).", "r²SCAN+rVV10 single point with independent-particle optics (7 atoms, 75 k-points, 1 k-point for the optics, 15 empty bands): 51 s on 4 vCPUs (Intel Xeon).", "Together these used 25 vCPU-minutes."]}}